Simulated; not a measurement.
{"formula": "SrAu3Zn2", "space_group": "P6/mmm", "property": "orbital make-up of the electronic states", "method": {"name": "r²SCAN, with Löwdin's projections of the states", "program": "our DFT code", "known_error": "In our tests on 61 crystals, our DFT code and VASP agreed within 0.05 eV on a centre and 1 point on a share nine times in ten, but another choice of orbitals often changes a share by 10 to 60% of itself, and typically moves a centre by 0.1 eV, or by 0.3 for an early metal's d and 0.7 for a metal's p."}, "notes": ["Our DFT code projects the states on free atoms' orbitals, made orthogonal by Löwdin's method, and our own script averages over energy, so counts and shares are approximate.", "A shell's centre is the mean energy of the middle 80% of its filled states, over all its element's atoms, and its marks are the means around their 10% and 90% points. Its count includes its share of the bonds, so a formally empty shell has one too.", "In our tests against measurement (in arXiv:1505.05245 and arXiv:2007.11150), r²SCAN put the d states of Zn and Cd 1.6 to 3.2 eV too high.", "Energies are from the Fermi level, and states are counted down to −12 eV, or −17 for Zn 3d. A shell may have gaps between its marks, so its centre is a mean and needn't be a level. Weight in a distant band can pull a mark far out, and the centre too.", "Densities of states are of both spins, and are converged to about 5%, except beside narrow peaks and in dips. Those at the Fermi level are averaged over about 0.1 eV, so beside a steep edge they take in its tail.", "The empty d shell of Sr is projected on for the shares, and not for the counts.", "The d shell of Sr is wide enough to take in part of the neighbours' states, so its weight at the Fermi level can be too high.", "These states are calculated without spin–orbit coupling, which would split Au 5d."], "caution": "Some of these results are doubtful; see the notes after them.", "structure": {"cell": {"a": 5.868, "c": 4.055}, "sites": [["Sr", "1a", 0, 0, 0], ["Au", "3g", 0.5, 0, 0.5], ["Zn", "2c", "1/3", "2/3", 0]], "relaxed_in": "r²SCAN", "starting_structure": "a calculated one from the Alexandria database"}, "values": {"filled_shells": {"Au 5d": {"electrons_per_atom": 9.8, "centre_eV": -4.87, "lower_mark_eV": -6.6, "upper_mark_eV": -3.6}, "Zn 3d": {"electrons_per_atom": 10.0, "centre_eV": -7.68, "lower_mark_eV": -8.0, "upper_mark_eV": -6.7}}, "states_at_the_fermi_level_per_eV_per_atom": 0.33, "mean_states_per_eV_per_atom_in_ranges_from_the_fermi_level": {"−1.5 to 0 eV": 0.34, "−0.3 to 0 eV": 0.33, "0 to 0.3 eV": 0.41, "0 to 1.5 eV": 0.37}, "shares_at_the_fermi_level_percent": {"Sr 4d": 27, "Au 5d": 10, "Zn 3d": 1, "the rest": 62}, "states_at_the_fermi_level_per_eV_per_atom_of_its_element": {"Sr 4d": 0.53, "Au 5d": 0.068, "Zn 3d": 0.008}}, "ground_state": {"method": "r²SCAN", "program": "our DFT code", "energy_above_hull_meV_per_atom": 54, "magnetic_order": "none"}, "notes_on_the_results": {"notes": ["Within 1.5 eV of the Fermi level the density of states, per eV and atom and averaged over about 0.1 eV, is highest (0.45) at +0.30 eV. Within 1.5 eV of the Fermi level it is lowest (0.26) at the lower end of that range.", "The rest of the states lies in shells that aren't named, such as most elements' outer s, or in no orbital, as between the atoms. At the Fermi level it is so large that the named shells are a poor description. Most metals' empty p shells aren't projected on, so their neighbours' counts and shares take in part of that weight.", "The remaining notes are on the crystal's structure and ground state.", "Another structure of this formula, one from Alexandria in space group Cmcm, lies 46 meV per atom below the crystal.", "Spin–orbit coupling takes the ground state's density of states at the Fermi level from 0.33 to 0.40 per eV per atom."]}, "run_times": {"this_property": ["Our DFT code, r²SCAN single point with density of states, 2 runs (6 atoms, 441 k-points, 2,704-point k-mesh for the density of states): 47 to 48 s each on 4 vCPUs (Intel Xeon).", "Of these, the runs added for the analysis of the shells (methods run: r²SCAN) used 3.1 vCPU-minutes.", "Of these, the runs added for the analysis of the Fermi level (methods run: r²SCAN) used 3.2 vCPU-minutes.", "A calculation may also rest on runs that weren't added for it."]}}